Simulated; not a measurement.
{"formula": "BaSr3F8", "space_group": "Pm-3m", "property": "point defect", "of": {"defect": "interstitial Sr"}, "method": {"name": "HSE06 supercell at one k-point, with the atoms held where r²SCAN left them after a search in PBEsol, and corrected for its size", "program": "VASP 6.6.1, with our DFT code for the band gap and the permittivities, and pydefect 0.10.1 for the correction"}, "notes": ["Charges from +2 to −2 were calculated, in a supercell of 48 atoms whose images lie 10.2 Å apart. There, at one mean-value k-point, away from Γ, VASP relaxed twelve defect structures with PBEsol, and then, with r²SCAN, the best at each charge that the defect held. A relaxation stops, often at its first step in the second functional, once it is predicted to gain under 4 meV more in the first or 8 meV in the second, and that gain is counted. One that runs out of steps may have up to 50 meV left. The size correction (after Kumagai and Oba) uses a static permittivity of 7.0.", "Each charge's spin was chosen at a k-point that splits degenerate levels, and in PBEsol unless another came close there, so a higher one may be the true one. Only its likeliest places were calculated, so a lower one may have been missed. Only the nearest neighbours are listed, so longer bonds may be left out.", "The remaining notes are on the crystal's structure and ground state.", "The gap of a halide in r²SCAN is typically 25 to 35% too narrow, by our tests."], "caution": "Some of these results are doubtful; see the notes after them.", "values": {"host_band_gap_eV": 8.62, "stable_charges": [2, 0], "further_charges_may_be_stable": true, "transition_levels": [{"charges": "+2/0", "above_valence_band_eV": 7.9, "below_conduction_band_eV": 0.73}]}, "structure": {"cell": {"a": 5.894}, "sites": [["Ba", "1a", 0, 0, 0], ["Sr", "3c", 0, 0.5, 0.5], ["F", "8g", 0.2574, 0.2574, 0.2574]], "relaxed_in": "r²SCAN", "starting_structure": "a calculated one from the Alexandria database"}, "ground_state": {"method": "r²SCAN", "program": "our DFT code", "energy_above_hull_meV_per_atom": 14, "magnetic_order": "none"}, "notes_on_the_results": {"notes": ["VASP then ran HSE06 on five of the defect's structures and on the perfect cell, with the atoms held. Those are the states that were stable in r²SCAN or might become so, and the hybrid hasn't tested any other charge. The valence-band top is the perfect cell's highest level, moved by r²SCAN's step from its k-point to the true top, and the gap of 8.6 eV is HSE06's by our DFT code.", "The study in r²SCAN has these doubts. At a charge of +1 the electron is loosely trapped. In our tests such ones came out up to 1.1 eV deeper than in HSE06, so that charge's energy and levels aren't settled. A charge more negative than 0 would be unusual for this defect, and isn't counted. Whether a charge more negative than 0 is stable isn't known, since that turns on an energy that this method can't give. The hybrid ran only on its structures, so a level beside a charge of −1 isn't settled here either.", "As the Fermi level rises through the gap, the defect's charge seems to go from +2 to 0, then −1. (+2/0) lies 7.90 eV above the valence-band top and 0.73 eV below the conduction-band bottom. It takes more than one electron at once, but there the charge +1 lies 0.06 eV higher, so near that a negative U isn't shown. (0/−1) isn't settled, and came out 8.51 eV above the valence-band top and 0.12 eV below the conduction-band bottom.", "Counting from the valence-band top, the study from r²SCAN's energies, in the same gap, has (+2/+1) at 7.40 eV; (+1/0) unsettled at 8.14 eV; (0/−1) at 8.42 eV. That study's energy at a charge of +1 isn't plain r²SCAN's, whose self-interaction tends to spread a carrier. The trapped electron's energy is taken from its orbital, as calculated in the same structure without that carrier. Not all of that study's levels are settled.", "At a charge of +2, it has 8 F at 2.42 Å. At a charge of 0, with two unpaired electrons and 61% of the atoms' spin on four Ba and three Sr, it has 8 F at 2.48 Å. At a charge of −1, with one unpaired electron and 48% of the atoms' spin on two Ba and three Sr, it has 8 F at 2.48 Å.", "With self-interaction taken out, the study in r²SCAN traps an electron 1.23 eV from the conduction-band bottom, at a charge of +1. Methods can differ by half an eV or more on such a carrier, even on one structure.", "At a charge of −1 the defect has more electrons than its kind usually holds. The extra electrons may be trapped on the host's atoms beside it, and no run shows whether they would be lower if trapped far away.", "HSE06 often makes so wide a gap too narrow, by a few tenths of an eV or, in the widest, by over 2 eV, so levels may lie further from one edge or both than is given, and one just inside the true gap may be missed."], "on_the_method": {"known_error": "This sort of defect wasn't checked systematically, but donors' levels deeper than 0.1 eV were 0.3 eV from measured ones on average, and anion vacancies' 0.5 eV."}}, "run_times": {"this_property": ["Our DFT code, r²SCAN single point (12 atoms, 54 k-points): 6 s on 4 vCPUs (AMD EPYC).", "Our DFT code, HSE06 single point (12 atoms, 32 k-points): 12 s on 16 vCPUs (AMD EPYC).", "Our DFT code, r²SCAN single point with band energies (12 atoms, 5×5×5 k-mesh, bands at 4 k-points): 7 s on 4 vCPUs (AMD EPYC).", "Our DFT code, r²SCAN DFPT Γ-point phonons, permittivity and Born charges with their ground state (12 atoms, 54 k-points, further k-points of its own for the field's response): 15 s on 16 vCPUs (AMD EPYC).", "pydefect, finite-size charge corrections, 22 runs: 2 to 3 s each on 4 vCPUs (AMD EPYC), summing to 57 s.", "Its runs, timed or not, include those on the perfect crystal, and the semilocal search for the defect's structures."]}}